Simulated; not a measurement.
{"formula": "Y4ZrAg5", "space_group": "P4/mmm", "property": "orbital make-up of the electronic states", "method": {"name": "r²SCAN, with Löwdin's projections of the states", "program": "our DFT code", "known_error": "In our tests on 61 crystals, our DFT code and VASP agreed within 0.05 eV on a centre and 1 point on a share nine times in ten, but another choice of orbitals often changes a share by 10 to 60% of itself, and typically moves a centre by 0.1 eV, or by 0.3 for an early metal's d and 0.7 for a metal's p."}, "notes": ["Our DFT code projects the states on free atoms' orbitals, made orthogonal by Löwdin's method, and our own script averages over energy, so counts and shares are approximate.", "A shell's centre is the mean energy of the middle 80% of its filled states, over all its element's atoms, and its marks are the means around their 10% and 90% points. Its count includes its share of the bonds, so a formally empty shell has one too.", "Energies are from the Fermi level, and states are counted down to −12 eV, or −17 for Y 4d and Zr 4d. A shell may have gaps between its marks, so its centre is a mean and needn't be a level. Weight in a distant band can pull a mark far out, and the centre too.", "Densities of states are of both spins, and are converged to about 5%, except beside narrow peaks and in dips. Those at the Fermi level are averaged over about 0.1 eV, so beside a steep edge they take in its tail.", "The rest of the states lies in shells that aren't named, such as most elements' outer s, or in no orbital, as between the atoms. Most metals' empty p shells aren't projected on, so their neighbours' counts and shares take in part of that weight.", "The d shell of Y is wide enough to take in part of the neighbours' states, so its weight in the filled states and at the Fermi level can be too high.", "The remaining notes are on the crystal's structure and ground state.", "r²SCAN can give a metal moments that are too large, or that the real one lacks, and can choose the wrong order."], "values": {"filled_shells": {"Y 4d": {"electrons_per_atom": 2.1, "centre_eV": -1.89, "lower_mark_eV": -5.3, "upper_mark_eV": -0.3}, "Zr 4d": {"electrons_per_atom": 3.1, "centre_eV": -1.57, "lower_mark_eV": -5.2, "upper_mark_eV": -0.2}, "Ag 4d": {"electrons_per_atom": 9.7, "centre_eV": -5.23, "lower_mark_eV": -5.6, "upper_mark_eV": -4.7}}, "states_at_the_fermi_level_per_eV_per_atom": 0.56, "mean_states_per_eV_per_atom_in_ranges_from_the_fermi_level": {"−1.5 to 0 eV": 0.65, "−0.3 to 0 eV": 0.67, "0 to 0.3 eV": 0.6, "0 to 1.5 eV": 0.84}, "shares_at_the_fermi_level_percent": {"Y 4d": 53, "Zr 4d": 17, "Ag 4d": 5, "the rest": 25}, "states_at_the_fermi_level_per_eV_per_atom_of_its_element": {"Y 4d": 0.74, "Zr 4d": 0.93, "Ag 4d": 0.054}}, "structure": {"cell": {"a": 3.594, "c": 17.851}, "sites": [["Y", "2g", 0, 0, 0.1921], ["Y", "2g", 0, 0, 0.3973], ["Zr", "1a", 0, 0, 0], ["Ag", "1d", 0.5, 0.5, 0.5], ["Ag", "2h", 0.5, 0.5, 0.0893], ["Ag", "2h", 0.5, 0.5, 0.295]], "relaxed_in": "r²SCAN", "starting_structure": "a calculated one from the Alexandria database"}, "ground_state": {"method": "r²SCAN", "program": "our DFT code", "energy_above_hull_meV_per_atom": 47, "magnetic_order": "ferromagnetic"}, "notes_on_the_results": {"notes": ["Within 1.5 eV of the Fermi level the density of states, per eV and atom and averaged over about 0.1 eV, is highest (1.69) at +0.65 eV. It stays above half of that from +0.38 to +0.83 eV. Within 1.5 eV of the Fermi level it is lowest (0.28) at the lower end of that range."]}, "run_times": {"this_property": ["Our DFT code, r²SCAN single point with density of states (10 atoms, 300 k-points, 1,296-point k-mesh for the density of states, spin-polarised): 55 s on 16 vCPUs (AMD EPYC)."]}}